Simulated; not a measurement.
{"formula": "BiNi2SbO6", "space_group": "R3", "property": "refractive index and optical absorption", "method": {"name": "r²SCAN+U by independent particles, moved to HSE06's gap, without excitons, local fields, phonons or spin–orbit coupling", "program": "dft", "known_error": "We have no test on magnets, and in our tests on 54 other crystals with direct gaps over 1.2 eV, it missed the refractive index measured below the gap by 3% on average."}, "notes": ["In a magnet one shift for all transitions is crude, and those within an ion's own shell, which colour many such crystals, are missing. If p, d or f levels of Bi and Sb form a band edge, spin–orbit coupling mixes them, which can brighten a weak or forbidden transition, though not one that parity forbids, and can shrink the spread between polarisations.", "Spin–orbit coupling, which is left out, narrows the band gap by an estimated 0.23 eV, and may move the onsets by as much.", "The onsets share the error of HSE06's gap. In our tests on 44 magnetic insulators of 3d metals, HSE06 missed the measured gap, mostly an edge of absorption, by 0.7 eV on average, and was usually too wide.", "Coordinates of k are in the reciprocal axes of the conventional cell.", "The remaining notes are on the crystal's structure and ground state.", "In our tests on oxides of divalent Mn or Ni, the gap in r²SCAN with a U was mostly too narrow, by up to 1.8 eV.", "With spin–orbit coupling a gap in r²SCAN+U is usually too narrow, so it needn't be nearer the real one than the gap without.", "r²SCAN+U can choose the wrong magnetic order, or give one to a crystal that really has none."], "values": {"refractive_index_at_long_wavelengths": 2.21, "electronic_permittivity": 4.88, "refractive_index_at_589_nm": 2.29, "refractive_index_at_589_nm_by_polarisation": {"across c": 2.3, "along c": 2.27}, "birefringence_at_long_wavelengths": 0.033, "birefringence_at_589_nm": 0.028, "abbe_number": 20, "onset_of_direct_absorption_at_1_per_μm_eV": 3.75, "onset_above_band_gap_eV": 0.14, "onset_of_direct_absorption_at_10_per_μm_eV": 3.97, "direct_absorption_at_589_nm_per_μm": 0, "efficiency_of_an_ideal_solar_cell_0.5_μm_thick_by_direct_absorption_percent": 0.4}, "structure": {"cell": {"a": 5.339, "c": 14.487}, "sites": [["Bi", "3a", 0, 0, 0], ["Ni", "3a", 0, 0, 0.2098], ["Ni", "3a", 0, 0, 0.7193], ["Sb", "3a", 0, 0, 0.5174], ["O", "9b", 0.0038, 0.3419, 0.7891], ["O", "9b", 0.0771, 0.7138, 0.2779]], "relaxed_in": "r²SCAN+U (U = 2.4 eV on Ni)", "starting_structure": "a calculated one from the Alexandria database"}, "ground_state": {"method": "r²SCAN+U", "program": "dft", "energy_above_hull_meV_per_atom": 63, "magnetic_order": "ferrimagnetic"}, "notes_on_the_results": {"notes": ["Every transition is moved up by 0.80 eV, which makes the least direct gap 3.75 eV, as in HSE06. The band gap in HSE06 is 3.61 eV, and without phonons nothing is absorbed between the two.", "The transition across r²SCAN+U's least direct gap, at a point near k = (0.18, −0.15, 1.44), is weak: its Kane energy 2|p|²/m is 0.51 eV, as a mean over polarisations (0.02 across c and 1.5 along c). The first transition at that point whose mean Kane energy is 1 eV or more lies 0.38 eV higher.", "Some polarisation reaches 1 per μm at 3.75 eV, and at 3.84 eV all of them do, a spread of 0.09 eV. By axis, it is first reached at 3.84 eV across c and 3.75 eV along c.", "Up to 11 eV, the mean ε₂, smoothed, has 5 peaks, of which the lowest in energy and the most prominent are 2.7 at 4.4 eV, 3.8 at 4.9 eV, 5.0 at 5.5 eV and 6.7 at 6.3 eV.", "The remaining notes are on the crystal's structure and ground state.", "Its opposed Ni moments are equal, as in an antiferromagnet, and it counts as ferrimagnetic only because no symmetry relates their sites."]}, "run_times": {"this_property": ["HSE06 single point with band energies (10 atoms, 4×4×4 k-mesh, bands at 2 k-points, spin-polarised): 43 s on 16 vCPUs (AMD EPYC).", "r²SCAN+U single point with independent-particle optics, 2 runs (10 atoms, 7×7×7 k-mesh, spin-polarised): 2.1 min (1 k-point for the optics, 26 empty bands) and 26 min (38 empty bands) on 4 vCPUs (AMD EPYC).", "Together these used 2.1 vCPU-hours."]}}